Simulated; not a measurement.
{"material": "amorphous SiO₂/largely crystalline HfO₂ with an oxide layer of 75% Dy and 25% Cs", "family": "dipole layers between amorphous silica and largely crystalline hafnia", "design": {"dopant": "Dy", "codopant": "Cs", "share": 25}, "added_cations_1e14_per_cm2": {"Cs": 1.81, "Dy": 5.44}, "method": "Learned potentials made this structure. NEP89 quenched the two films, and PET-MAD relaxed them, and then, with every mass set to 25 u, melted the middle of the stack at 5000 K, held it at 3200 K for 4.5 ps, cooled it to 1400 K in 9 ps and then to 100 K, and relaxed it. r²SCAN in our DFT code at 500 eV (PAW, Γ point, dipole correction) then relaxed it for up to 12 steps, towards 0.12 eV/Å. Atoms tagged 0 stayed where the potentials put them, and those tagged 2 moved as one body. The undoped stacks' and crystalline oxides' values were calculated beforehand in our DFT code, with the same PAW files. A threshold shift is the vacuum step of a blank, which is the same stack with a layer of HfO₂, less this stack's. The learned potential is poor for open 4f shells, so it melted Y in place of Dy, and only the DFT relaxation tells the two apart. There Dy is trivalent, with its 4f electrons held in the core, so their levels are left out of the gap.", "check_against_measurements": "This method missed its check: for six elements, differences between mean shifts were 0.32 V off, where 0.25 was allowed and predicting no change gives 0.44. That supports a large change's direction, and not its size. The other quantities are unchecked. No measured shift was compared for Cs. Measured with Dy alone, in other stacks: about −0.25 V from a 1 nm cap, of which an unknown share reached the interface (Van Elshocht et al., Journal of Vacuum Science and Technology B 27, 209, 2009).", "limits": "There is no silicon channel, gate metal or fixed charge, and the layer was put at the interface by hand. The potentials have no explicit long-range electrostatics. PET-MAD's energies favour large dipoles more than r²SCAN's do, so it probably exaggerates differences between layers. The slab's free faces can set its gap. The melt's height is fixed by an assumed volume for each oxide, which the added thickness mostly repeats.", "note": "This is one small glass. Its step scatters from glass to glass by 0.6 to 1.2 V, depending on the layer, so only the mean of many is a prediction. A state's shares are as our DFT code divides it among the atoms, and another division would give other shares.", "caution": "Some of these results are doubtful; see the notes after them.", "zero_of_the_shifts": "The blank only adds HfO₂ to HfO₂, which should shift nothing, yet its vacuum step lies 0.26 ± 0.05 V from that of the stack with no layer, for an unknown cause. So the zero of these shifts is unsure by about that much, and those from the blank were mostly more negative than the measured ones.", "threshold_shift_of_all_cells_V": {"mean": -0.76, "standard_error": 0.079, "cells": 125, "mean_from_the_stack_with_no_layer": -0.489}, "r2SCAN": {"vacuum_step_hafnia_less_silica_eV": -1.545, "slab_gap_eV": 4.131, "highest_filled_state_shares": {"O": 0.95, "Si": 0.01, "Hf": 0.02, "Cs": 0.01, "Dy": 0.02}, "lowest_empty_state_shares": {"O": 0.4, "Si": 0.0, "Hf": 0.6, "Cs": 0.0, "Dy": 0.0}, "threshold_shift_V": 0.255, "largest_force_left_eV_per_angstrom": 0.1, "dopants": {"Cs": {"effective_coordination_number": 8.04, "oxygen_bond_angstrom": 3.311, "share_of_its_oxygens_on_Si": 0.56, "share_of_its_oxygens_on_Hf": 0.5}, "Dy": {"effective_coordination_number": 5.25, "oxygen_bond_angstrom": 2.238, "share_of_its_oxygens_on_Si": 0.24, "share_of_its_oxygens_on_Hf": 0.76}}, "Si_O_Si_bridges": 45, "oxygens_on_one_Si": 7, "O_O_bonds": 0}, "structure_from_the_learned_potentials": {"cell_angstrom": [10.5, 10.5, 30.0], "elements": "O Si O Si O O O Si Si Si Si O O O O O O O Si O O O O O O O O Si Si O O O Si Si Si Si O O O O O Si O Si Si O O Si O O O Si Si Si O O Si O O O O O O O O O O Si Si O O Si O O O Hf Hf O O O O Hf Hf O O Hf O O O Hf Hf O Hf O O O O O O Hf Hf Hf O Hf Hf O O O O O O O O O Hf Hf Hf O O O O Hf Hf O O O Hf O O Hf O Hf Hf O Hf O O O O Hf O O O O Cs Cs O O O Dy Dy O O Dy O Dy O Dy Dy O O O", "tags": "000111001000100001110011001000101100001100001110000111111100111110111110122111221122221221111121112222111211111111122221222222111121212122122222111111111111111111", "positions_angstrom": [[5.39, 8.342, 6.094], [2.246, 3.444, 6.178], [2.34, 6.485, 8.162], [2.258, 8.892, 11.813], [9.131, 5.213, 10.966], [5.442, 9.532, 13.095], [1.194, 2.421, 5.46], [0.856, 8.887, 6.676], [7.799, 4.502, 10.338], [4.861, 2.137, 6.792], [2.404, 6.354, 6.533], [0.125, 1.775, 7.785], [9.35, 9.853, 10.973], [1.341, 10.381, 6.239], [5.27, 7.155, 8.41], [6.27, 3.005, 6.804], [5.158, 4.375, 8.653], [3.122, 3.782, 10.254], [1.847, 1.348, 11.435], [5.717, 6.914, 12.854], [3.773, 2.955, 5.886], [7.704, 4.504, 8.688], [8.24, 1.237, 15.889], [4.172, 4.967, 12.131], [3.962, 6.274, 6.164], [1.108, 8.76, 8.274], [2.334, 8.168, 10.392], [6.443, 4.4, 7.657], [5.823, 9.786, 6.708], [7.312, 9.922, 6.119], [7.152, 0.526, 10.42], [1.628, 7.661, 5.938], [5.717, 5.331, 12.381], [6.7, 1.879, 11.21], [0.986, 2.712, 8.766], [5.941, 8.342, 9.265], [6.418, 5.698, 6.665], [5.719, 9.681, 8.336], [2.752, 10.48, 11.692], [0.177, 0.266, 16.008], [4.353, 1.982, 8.344], [0.433, 1.247, 6.282], [5.031, 0.62, 6.234], [8.786, 10.09, 6.672], [10.136, 10.187, 12.36], [5.145, 8.372, 10.686], [3.354, 8.133, 12.709], [1.553, 7.498, 9.176], [9.752, 8.802, 6.409], [9.444, 0.815, 5.82], [1.853, 4.984, 5.843], [2.757, 4.159, 11.979], [0.17, 5.144, 10.446], [4.981, 8.245, 12.306], [0.437, 1.099, 12.203], [2.717, 2.431, 12.271], [9.158, 10.48, 15.384], [5.31, 2.46, 10.625], [0.121, 3.906, 9.413], [8.699, 10.322, 8.287], [7.523, 8.456, 9.662], [6.546, 5.312, 10.961], [6.464, 4.473, 13.477], [0.357, 6.609, 9.781], [1.548, 1.671, 9.9], [2.088, 3.343, 7.777], [1.293, 4.878, 11.565], [8.203, 9.952, 9.803], [4.404, 3.187, 9.479], [7.855, 2.976, 10.897], [6.398, 1.687, 12.79], [5.295, 6.881, 6.808], [6.154, 0.565, 20.912], [7.842, 0.525, 24.536], [7.514, 9.275, 22.722], [4.192, 5.682, 20.305], [4.123, 2.056, 16.693], [1.134, 7.605, 20.939], [10.283, 0.53, 24.485], [4.986, 9.281, 22.526], [3.962, 7.809, 20.298], [2.018, 3.589, 18.918], [1.152, 4.024, 23.011], [2.592, 4.023, 24.537], [5.033, 7.529, 24.484], [8.988, 5.775, 24.111], [9.016, 4.578, 20.735], [7.842, 4.024, 24.54], [2.265, 2.274, 22.723], [9.645, 2.76, 20.112], [7.613, 5.888, 20.329], [2.005, 9.254, 18.273], [9.391, 4.571, 16.978], [0.529, 2.088, 18.741], [2.592, 0.524, 24.537], [9.741, 6.433, 16.562], [6.89, 9.315, 18.841], [9.669, 9.814, 18.39], [7.514, 2.276, 22.724], [3.737, 5.774, 24.112], [3.738, 9.273, 24.111], [6.402, 4.026, 23.012], [3.852, 10.436, 20.214], [0.313, 5.797, 20.325], [2.325, 9.092, 20.196], [2.264, 9.275, 22.723], [5.376, 1.121, 15.443], [6.524, 7.505, 20.958], [2.282, 5.626, 19.541], [0.962, 3.837, 20.882], [10.328, 3.614, 15.513], [6.191, 4.456, 20.674], [8.698, 1.032, 20.218], [0.136, 4.644, 18.634], [4.598, 1.803, 20.151], [1.151, 0.525, 23.012], [8.988, 2.275, 24.113], [10.283, 4.03, 24.481], [10.237, 2.282, 22.527], [9.254, 7.248, 19.956], [7.843, 7.524, 24.536], [1.152, 7.525, 23.009], [8.988, 9.274, 24.112], [2.592, 7.523, 24.535], [10.236, 9.284, 22.525], [10.236, 5.784, 22.526], [5.544, 9.188, 20.317], [2.459, 3.739, 16.871], [7.714, 5.86, 18.373], [1.687, 3.268, 15.089], [2.264, 5.773, 22.722], [0.803, 0.263, 17.885], [6.402, 7.525, 23.011], [0.958, 0.019, 20.688], [6.401, 0.524, 23.01], [5.68, 1.954, 18.432], [7.515, 5.774, 22.725], [10.283, 7.53, 24.482], [3.096, 1.762, 18.498], [3.737, 2.274, 24.113], [4.987, 2.28, 22.529], [5.032, 4.029, 24.484], [5.033, 0.526, 24.483], [4.986, 5.783, 22.527], [8.766, 6.809, 13.737], [3.611, 6.582, 15.989], [9.283, 10.296, 13.718], [5.101, 3.641, 16.229], [2.81, 1.595, 15.164], [8.611, 7.847, 17.66], [6.331, 4.182, 17.97], [2.376, 4.378, 13.69], [8.493, 9.126, 15.935], [9.378, 9.512, 20.566], [8.397, 3.029, 18.471], [6.848, 2.822, 14.83], [0.769, 8.982, 12.468], [7.684, 0.872, 18.174], [4.466, 0.83, 13.509], [3.667, 3.601, 20.22], [4.942, 5.745, 18.577], [7.618, 4.31, 16.176]]}, "structure_after_r2SCAN": {"cell_angstrom": [10.5, 10.5, 30.0], "elements": "O Si O Si O O O Si Si Si Si O O O O O O O Si O O O O O O O O Si Si O O O Si Si Si Si O O O O O Si O Si Si O O Si O O O Si Si Si O O Si O O O O O O O O O O Si Si O O Si O O O Hf Hf O O O O Hf Hf O O Hf O O O Hf Hf O Hf O O O O O O Hf Hf Hf O Hf Hf O O O O O O O O O Hf Hf Hf O O O O Hf Hf O O O Hf O O Hf O Hf Hf O Hf O O O O Hf O O O O Cs Cs O O O Dy Dy O O Dy O Dy O Dy Dy O O O", "tags": "000111001000100001110011001000101100001100001110000111111100111110111110122111221122221221111121112222111211111111122221222222111121212122122222111111111111111111", "positions_angstrom": [[5.39, 8.342, 6.094], [2.246, 3.444, 6.178], [2.34, 6.485, 8.162], [2.349, 8.923, 11.76], [9.169, 5.199, 10.97], [5.68, 9.421, 13.102], [1.194, 2.421, 5.46], [0.856, 8.887, 6.676], [7.842, 4.513, 10.316], [4.861, 2.137, 6.792], [2.404, 6.354, 6.533], [0.125, 1.775, 7.785], [9.459, 9.783, 10.812], [1.341, 10.381, 6.239], [5.27, 7.155, 8.41], [6.27, 3.005, 6.804], [5.158, 4.375, 8.653], [3.106, 3.691, 10.231], [1.883, 1.372, 11.412], [5.748, 6.852, 12.852], [3.773, 2.955, 5.886], [7.704, 4.504, 8.688], [8.533, 1.204, 15.676], [4.223, 5.071, 11.84], [3.962, 6.274, 6.164], [1.108, 8.76, 8.274], [2.399, 8.134, 10.371], [6.443, 4.4, 7.657], [5.823, 9.786, 6.708], [7.312, 9.922, 6.119], [7.194, 0.496, 10.359], [1.628, 7.661, 5.938], [5.747, 5.318, 12.259], [6.763, 1.861, 11.117], [0.986, 2.712, 8.766], [5.941, 8.342, 9.265], [6.418, 5.698, 6.665], [5.719, 9.681, 8.336], [2.827, 10.52, 11.616], [0.436, 0.144, 15.467], [4.353, 1.982, 8.344], [0.433, 1.247, 6.282], [5.031, 0.62, 6.234], [8.786, 10.09, 6.672], [10.198, 10.146, 12.197], [5.167, 8.373, 10.689], [3.444, 8.226, 12.708], [1.553, 7.498, 9.176], [9.752, 8.802, 6.409], [9.444, 0.815, 5.82], [1.853, 4.984, 5.843], [2.819, 4.236, 11.898], [0.193, 5.158, 10.426], [5.074, 8.207, 12.306], [0.467, 1.072, 12.126], [2.628, 2.496, 12.337], [9.338, 10.423, 15.086], [5.346, 2.455, 10.606], [0.121, 3.906, 9.413], [8.699, 10.322, 8.287], [7.528, 8.42, 9.636], [6.621, 5.393, 10.877], [6.451, 4.343, 13.268], [0.339, 6.628, 9.763], [1.571, 1.667, 9.876], [2.088, 3.343, 7.777], [1.344, 4.934, 11.519], [8.225, 9.903, 9.764], [4.422, 3.173, 9.468], [7.901, 2.974, 10.831], [6.523, 1.594, 12.678], [5.295, 6.881, 6.808], [6.71, 0.558, 20.452], [8.417, 0.51, 24.079], [8.089, 9.26, 22.266], [4.703, 5.722, 19.902], [4.51, 2.015, 16.482], [1.651, 7.644, 20.462], [10.858, 0.515, 24.028], [5.56, 9.267, 22.07], [4.44, 7.836, 19.862], [2.511, 3.58, 18.558], [1.727, 4.01, 22.555], [3.166, 4.009, 24.081], [5.608, 7.515, 24.028], [9.563, 5.76, 23.655], [9.573, 4.57, 20.317], [8.417, 4.01, 24.084], [2.84, 2.26, 22.267], [10.161, 2.735, 19.679], [8.135, 5.835, 19.906], [2.519, 9.365, 17.773], [9.805, 4.565, 16.62], [0.993, 2.045, 18.262], [3.167, 0.509, 24.081], [10.218, 6.408, 16.139], [7.449, 9.252, 18.494], [10.214, 9.785, 17.95], [8.089, 2.262, 22.268], [4.312, 5.76, 23.656], [4.312, 9.259, 23.655], [6.977, 4.012, 22.556], [4.391, 10.434, 19.839], [0.835, 5.81, 19.885], [2.834, 9.16, 19.705], [2.839, 9.26, 22.266], [5.708, 1.028, 15.252], [7.024, 7.453, 20.515], [2.805, 5.641, 19.085], [1.504, 3.82, 20.44], [10.743, 3.435, 15.271], [6.768, 4.377, 20.274], [9.259, 0.991, 19.829], [0.646, 4.632, 18.212], [5.111, 1.827, 19.834], [1.726, 0.51, 22.556], [9.563, 2.261, 23.656], [10.858, 4.016, 24.025], [10.812, 2.267, 22.071], [9.761, 7.22, 19.544], [8.418, 7.51, 24.08], [1.727, 7.51, 22.553], [9.562, 9.26, 23.655], [3.167, 7.509, 24.079], [10.811, 9.27, 22.069], [10.811, 5.769, 22.07], [6.053, 9.163, 19.911], [2.891, 3.624, 16.512], [8.28, 5.782, 17.951], [2.051, 3.127, 14.759], [2.839, 5.759, 22.266], [1.243, 0.284, 17.277], [6.977, 7.51, 22.555], [1.521, 0.05, 20.328], [6.976, 0.51, 22.554], [6.136, 1.951, 18.088], [8.09, 5.76, 22.269], [10.858, 7.515, 24.026], [3.569, 1.775, 18.296], [4.312, 2.259, 23.657], [5.562, 2.266, 22.072], [5.607, 4.014, 24.028], [5.608, 0.512, 24.027], [5.561, 5.769, 22.071], [8.792, 6.868, 13.526], [3.646, 6.616, 15.82], [9.212, 10.244, 13.443], [5.5, 3.572, 15.941], [3.091, 1.381, 15.069], [9.1, 7.805, 17.308], [6.798, 4.15, 17.601], [2.629, 4.535, 13.586], [8.701, 9.078, 15.669], [9.953, 9.478, 20.127], [8.851, 3.019, 18.123], [7.12, 2.745, 14.573], [0.852, 8.982, 12.386], [8.097, 0.843, 17.908], [4.67, 0.696, 13.429], [4.222, 3.67, 19.824], [5.55, 5.816, 18.231], [8.044, 4.281, 15.779]]}, "notes_on_the_results": {"known_limit": "Where our DFT code holds a lanthanide's 4f shell in the core, it uses pslibrary's PAW files with an added f projector. That projector was set by agreement with VASP, so a repeat in VASP isn't wholly independent. "}, "run_times": ["melt and quench of 2 cells with the learned potential PET-MAD, 64 runs (162 atoms): 1,912 to 5,877 s each on 4 vCPUs (AMD EPYC, Intel Xeon).", "r²SCAN relaxation in our DFT code, 126 runs (162 atoms): 134 to 1,678 s each on 16 vCPUs (AMD EPYC, Intel Xeon).", "HSE06 single point in our DFT code, 4 runs (162 atoms): 499 to 772 s each on 16 vCPUs (AMD EPYC)."]}